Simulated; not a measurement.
{"formula": "CsReO4", "space_group": "I4_1/amd", "property": "refractive index and optical absorption", "method": {"name": "r²SCAN by independent particles, moved to HSE06's gap, without excitons, local fields, phonons or spin–orbit coupling", "program": "dft", "known_error": "In our tests on 54 crystals with direct gaps over 1.2 eV, it missed the refractive index measured below the gap by 3% on average, while Abbe numbers were about a quarter too high, and absorption near the edge was often only half the measured."}, "notes": ["If p, d or f levels of Re form a band edge, spin–orbit coupling mixes them, which can brighten a weak or forbidden transition, though not one that parity forbids.", "The onsets share the error of HSE06's gap. In our tests on 35 oxides of early transition metals to which it gave over 4 eV, HSE06's gap was always wider than the measured one, mostly an edge of absorption, by 1.0 eV on average.", "The remaining notes are on the crystal's structure and ground state.", "A real form can lie above another if it is made at high pressure or temperature. DFT can also misrank two forms, as r²SCAN puts rutile above anatase, and hcp Co above bcc.", "The gap in r²SCAN is typically 20 to 30% too narrow, by our tests."], "caution": "The crystal's structure or ground state is in some doubt; see the notes after the results.", "structure": {"origin_choice": 2, "cell": {"a": 5.912, "c": 14.749}, "sites": [["Cs", "4a", 0, 0.75, 0.125], ["Re", "4b", 0, 0.25, 0.375], ["O", "16h", 0, 0.0101, 0.3079]], "relaxed_in": "r²SCAN", "starting_structure": "a calculated one from the Materials Project"}, "values": {"refractive_index_at_long_wavelengths": 1.76, "electronic_permittivity": 3.1, "refractive_index_at_589_nm": 1.79, "refractive_index_at_589_nm_by_polarisation": {"across c": 1.8, "along c": 1.79}, "birefringence_at_long_wavelengths": 0.008, "birefringence_at_589_nm": 0.009, "abbe_number": 34, "onset_of_direct_absorption_at_1_per_μm_eV": 5.98, "onset_above_band_gap_eV": 0.09, "onset_of_direct_absorption_at_10_per_μm_eV": 6.04, "direct_absorption_at_589_nm_per_μm": 0, "efficiency_of_an_ideal_solar_cell_0.5_μm_thick_by_direct_absorption_percent": 0.0}, "ground_state": {"method": "r²SCAN", "program": "dft", "energy_above_hull_meV_per_atom": 10, "magnetic_order": "none"}, "notes_on_the_results": {"notes": ["Every transition is moved up by 1.07 eV, which makes the least direct gap 5.89 eV, as in HSE06. That is also its band gap.", "The transition across r²SCAN's least direct gap, at Γ, is forbidden or nearly so: its Kane energy 2|p|²/m is under 0.01 eV. The first transition at that point whose mean Kane energy is 1 eV or more lies 0.11 eV higher.", "The polarisations' onsets lie close together: their spread, from where one reaches 1 per μm to where all do, is 0.04 eV.", "Up to 13 eV, the mean ε₂, smoothed, has peaks of 7.2 at 6.3 eV, 4.2 at 8.5 eV, 5.1 at 10.3 eV and 4.8 at 11.8 eV.", "The remaining notes are on the crystal's structure and ground state.", "The crystal lies 10 meV per atom above another structure of this formula, one from the Materials Project in space group Pnma."]}, "run_times": {"this_property": ["HSE06 single point with band energies (12 atoms, 32 k-points, bands at 3 k-points): 16 s on 16 vCPUs (Intel Xeon).", "r²SCAN single point with independent-particle optics, 2 runs (12 atoms, 75 k-points): 13 s (1 k-point for the optics, 39 empty bands) and 1.9 min (59 empty bands) on 4 vCPUs (AMD EPYC).", "Together these used 13 vCPU-minutes."]}}